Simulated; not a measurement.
{"formula": "Ca3Sc2(SeO3)6", "space_group": "R-3c", "property": "lattice thermal conductivity", "of": {"temperature_K": 600}, "method": {"name": "the phonons' Boltzmann equation with three-phonon, four-phonon and isotope scattering, and wave-like tunnelling between branches, on forces from r²SCAN", "program": "The DFT code, phono3py 4.13 and FourPhonon 1.3, with our own scripts for the force constants", "known_error": "In our test of r²SCAN near 300 K on 7 crystals with such strongly damped phonons, it was typically a factor of 1.4 from the measured value, and mostly too low."}, "notes": ["The crystal is taken as perfectly ordered, and any mixing of its elements on one kind of site, as in a solid solution, would usually lower the conductivity, and greatly if their masses differ widely.", "The conductivity is a mean over directions, for the perfect lattice as it is at 0 K, whether or not that survives to this temperature.", "The force constants were fitted to the forces in 26 randomly displaced supercells, with Born charges found by perturbation theory with r²SCAN.", "The strongest bonds set the cubic forces' share, which says little of a loosely held atom.", "The carriers' medians are weighted by the heat that each mode carries, and that of the free path needn't be the product of the other two. These medians follow whichever modes still carry the heat, so more scattering can raise them.", "Branches are counted from the lowest at each wavevector.", "The phonons' mesh has 75 wavevectors, and a listed mode's share of the heat is that of all its equivalent wavevectors together. The modes nearest Γ also stand for the longer waves that the mesh misses, so their shares, and those of the lowest frequencies, depend on the mesh.", "Tunnelling between branches is in the conductivity, and is left out of the shares of the heat and of the medians.", "An element's sites are numbered in the order in which the structure lists them.", "Wavevectors q are in the reciprocal axes of the conventional cell.", "The remaining notes are on the crystal's structure and ground state.", "The gap in r²SCAN is typically 20 to 30% too narrow, by our tests."], "caution": "Some of these results are doubtful; see the notes after them.", "structure": {"cell": {"a": 8.612, "c": 40.181}, "sites": [["Ca", "18e", 0.4117, 0, 0.25], ["Sc", "6a", 0, 0, 0.25], ["Sc", "6b", 0, 0, 0], ["Se", "36f", 0.0146, 0.3013, 0.8022], ["O", "36f", 0.0643, 0.232, 0.3925], ["O", "36f", 0.0688, 0.2184, 0.0316], ["O", "36f", 0.1018, 0.2264, 0.2184]], "relaxed_in": "r²SCAN", "starting_structure": "a guess, made by putting other elements into another crystal's structure, and relaxing or resizing it with learned potentials"}, "values": {"conductivity_W_per_m_K": 1.1, "conductivity_by_axis_W_per_m_K": {"a": 1.2, "b": 1.2, "c": 0.87}, "isotopically_pure_conductivity_W_per_m_K": 1.1, "conductivity_in_100_nm_grains_W_per_m_K": 1.0, "conductivity_by_axis_within_one_100_nm_grain_W_per_m_K": {"a": 1.1, "b": 1.1, "c": 0.82}, "frequency_below_which_heat_is_carried_in_100_nm_grains_cm-1": {"50%": 46, "90%": 133}, "percent_of_heat_by_the_lowest_three_branches_in_100_nm_grains": 60, "lattice_thermal_diffusivity_mm2_per_s": 0.43, "isochoric_heat_capacity_MJ_per_m3_K": 2.57, "heat_carriers": {"median_free_path_nm": 11, "median_speed_km_per_s": 2.5, "median_lifetime_ps": 3.1, "percent_of_heat_capacity_that_carries_half_the_heat": 0.4}, "frequency_below_which_heat_is_carried_cm-1": {"50%": 46, "90%": 116}, "percent_of_heat_by_frequency_cm-1": {"0 to 50": 61, "50 to 100": 26, "100 to 150": 5, "150 to 200": 1, "200 to 250": 1, "250 to 300": 1, "300 to 350": 1, "over 350": 4}, "percent_of_heat_by_branch": {"1": 18, "2": 21, "3": 24, "4": 5, "5": 11, "6": 2, "7 to 174": 19}, "modes_that_carry_the_most_heat": [{"branch": 3, "at": "q = (1/5, 0, 0)", "equivalent_wavevectors": 6, "frequency_cm-1": 46, "speed_km_per_s": 4.7, "lifetime_ps": 3.6, "percent_of_heat": 10.3}, {"branch": 2, "at": "q = (1/5, 0, 0)", "equivalent_wavevectors": 6, "frequency_cm-1": 26, "speed_km_per_s": 3.0, "lifetime_ps": 9.1, "percent_of_heat": 10.3}, {"branch": 1, "at": "q = (1/5, 0, 0)", "equivalent_wavevectors": 6, "frequency_cm-1": 26, "speed_km_per_s": 2.8, "lifetime_ps": 6.6, "percent_of_heat": 6.6}, {"branch": 5, "at": "q = (1/5, 0, 1)", "equivalent_wavevectors": 6, "frequency_cm-1": 59, "speed_km_per_s": 4.1, "lifetime_ps": 2.8, "percent_of_heat": 5.1}, {"branch": 5, "at": "q = (0, 1/5, 1)", "equivalent_wavevectors": 6, "frequency_cm-1": 55, "speed_km_per_s": 3.8, "lifetime_ps": 2.9, "percent_of_heat": 4.6}, {"branch": 3, "at": "q = (0, 0, 1)", "equivalent_wavevectors": 2, "frequency_cm-1": 30, "speed_km_per_s": 3.4, "lifetime_ps": 7.5, "percent_of_heat": 3.9}, {"branch": 1, "at": "q = (0, 1/5, 1)", "equivalent_wavevectors": 6, "frequency_cm-1": 27, "speed_km_per_s": 2.3, "lifetime_ps": 6.5, "percent_of_heat": 3.7}, {"branch": 2, "at": "q = (1/5, 0, 1)", "equivalent_wavevectors": 6, "frequency_cm-1": 32, "speed_km_per_s": 2.5, "lifetime_ps": 4.2, "percent_of_heat": 3.0}], "heat_capacity_weighted_anharmonic_linewidth_percent_of_frequency": 6.1, "cubic_forces_at_classical_thermal_displacements_percent_of_harmonic": 22, "four_phonon_percent_of_heat_carrying_phonons_scattering": 12, "tunnelling_percent_of_conductivity": 50}, "ground_state": {"method": "r²SCAN", "program": "dft", "energy_above_hull_meV_per_atom": 0, "magnetic_order": "none"}, "notes_on_the_results": {"notes": ["The conductivity would be 7% higher without four-phonon scattering, and unchanged in the relaxation-time approximation.", "Our own correction for the longest sound waves, which phono3py's mesh samples poorly, gives 11% of the conductivity.", "The grains' walls are taken to scatter every phonon. The conductivity in grains includes 0.54 W/(m K) of tunnelling, which was calculated again with the walls' scattering added to the modes' widths. The values by axis within one grain include tunnelling.", "Tunnelling isn't calculated again for the mean values without four-phonon scattering and with one isotope of each element, but is held at 0.54 W/(m K).", "By the fitted force constants, the lowest optical mode at Γ is 58 cm⁻¹, moving the atoms mostly perpendicular to c, with 49% of its kinetic energy on Se, 34% on O (14% on O1 and 11% on O3) and 11% on Ca; and the lowest mode of the waves that double the cell, at q = (0, 1/2, 1), is 34 cm⁻¹, with 54% of its kinetic energy on Se, 26% on O (12% on O3) and 13% on Sc. Under 40 cm⁻¹ the fit can be off by tens of cm⁻¹, and can hide a weak instability. A mode can be low because its atoms are heavy, so these shares needn't show which atom is held most loosely.", "At 600 K its phonons are strongly damped. Heat then also shifts their frequencies, which is left out, and can change the value by a third or more.", "A separate calculation of its harmonic spectrum, by frozen waves, found no imaginary mode at its own wavevectors."]}, "run_times": {"this_property": ["Drawing of randomly displaced supercells: 4 s on 4 vCPUs (AMD EPYC).", "r²SCAN single point, 30 runs: from 17 s (174 atoms, 2 k-points) to 76 s (174 atoms, 4 k-points) on 16 vCPUs, summing to 19 min.", "r²SCAN DFPT permittivity and Born charges with their ground state (58 atoms, 16 k-points, further k-points of its own for the field's response): 1.8 min on 16 vCPUs (Intel Xeon).", "phono3py and FourPhonon, phonon Boltzmann transport with three-phonon scattering and randomly sampled four-phonon processes, after a fit of force constants to given forces (58 atoms, 75 three-phonon q-points): 7.4 min on 16 vCPUs (AMD EPYC).", "Together these used 7.4 vCPU-hours."]}}